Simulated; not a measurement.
{"reaction": "TiH(OMe)3 → TiH(OMe)2 + OMe", "what": "Loss of OMe from hydridotrimethoxotitanium as a radical, in the gas", "ligands": {"OMe": "methoxo"}, "about": "Each species is calculated as one uncharged molecule in vacuum, in its lowest form found, whatever its form in a real solid, liquid or vapour. Molecules are chosen to fill series, and some have never been made.", "series": ["Loss of OMe from MH(OMe)3 as a radical, in the gas", "Loss of X from TiHX3 as a radical, in the gas", "Loss of OMe from Ti(OMe)3Z as a radical, in the gas"], "method": {"program": "The DFT code, in Gaussian basis sets, with all electrons and scalar relativity (X2C).", "structures": "Shapes, conformers and spins were searched with the learned potential OrbMol-v2. The lowest few of each spin were then relaxed in PBE0-D3(BJ), which also gave the harmonic vibrations. That used x2c-TZVPPall on C and H, and the energies' basis on other atoms.", "energies": "Single points on those structures, each with a search for lower electronic states, in x2c-TZVPPall (quadruple zeta from K on) with added diffuse functions, and with no counterpoise correction. Open shells are unrestricted, and so is a singlet where that lowers it. Each species has the spin that is lowest in ωB97M-V, which is the main method. ωB97M(2) is a double hybrid. Its second-order term can fail badly for a partly filled d shell, above all in the first row.", "CCSD(T)": "On restricted Hartree–Fock orbitals, in x2c-TZVPPall, plus MP2's change on going to x2c-QZVPPall with added diffuse functions. Hf to Hg instead have cc-pwCVTZ-PP and cc-pwCVQZ-PP, with core potentials. The valence is correlated, with any shells just under it, and the rest is frozen. It isn't extrapolated to a complete basis.", "thermal_terms": "An ideal gas at 1 bar, of rigid rotors with PBE0-D3(BJ)'s unscaled harmonic vibrations. The entropy of modes under about 100 cm⁻¹ is damped by Grimme's formula. Only one conformer counts, so entropies and free energies of floppy molecules are rough. All the methods share these terms, and the spin–orbit shift.", "charges_and_bond_orders": "Intrinsic charges and spin populations come from the DFT code's own form of intrinsic atomic orbitals, and bond orders are Wiberg–Mayer indices in similar orbitals.", "spin_orbit_coupling": "Only degenerate radicals' first-order lowering is counted, from their PBE0 orbitals, or for a free atom from the DFT code's built-in PBE atom."}, "check_against_measurements": "This reaction counts as unchecked, as the check had too few cases like it. On 30 measured transition metals' bond enthalpies (nearly all to F, Cl or methyl, and none of them to Zr or Hf), ωB97M-V is off by a mean of 18 kJ/mol (4.8%), and passes the marks that were set beforehand.", "check_of_the_search": "Of 139 random reactions that were searched again, with 2.5 times the effort and other random starts, 0 of 263 species and 2 of 32 saddles came out over 4 kJ/mol lower. The largest fall in a barrier was 41 kJ/mol (13%). The reaction enthalpies moved by a mean of 0.1 kJ/mol (0.04%). That leaves out 1 whose repeat hadn't ended.", "doubts": ["Some of these results are doubtful; see the notes after them."], "products_less_reactants": {"enthalpy_at_298_K_kJ_per_mol": {"ωB97M-V": 403.5, "PBE0-D3(BJ)": 403.9, "r²SCAN-D4": 425.9, "ωB97M(2)": 426.0, "CCSD(T)": 434.3}, "agreement": "The 5 values agree on its sign. They span 31 kJ/mol, or 8% of ωB97M-V's.", "its_parts_kJ_per_mol": {"ωB97M-V electronic energy": 420.4, "spin–orbit shift": -0.8, "PBE0-D3(BJ) zero-point energy": -18.7, "heating to 298 K": 2.6}, "PBE0-D3(BJ)_entropy_at_298_K_J_per_mol_K": 174, "ωB97M-V_Gibbs_energy_at_1_bar_kJ_per_mol": {"298 K": 352, "500 K": 313, "700 K": 275}, "D3(BJ)_dispersion's_part_of_PBE0's_value_kJ_per_mol": 7.6}, "the_broken_bond_in_PBE0-D3(BJ)": {"ligand": "OMe", "distances_Å": {"Ti–O": 1.771}, "bond_order": 1.03, "relaxed_force_constant_N_per_m": 388, "ligand's_intrinsic_charge_e": -0.34, "ligand's_Bader_charge_e": -0.57, "electronic_energy_to_part_the_unrelaxed_fragments_kJ_per_mol": 461, "their_relaxation_afterwards_kJ_per_mol": {"the rest": -36, "the ligand": -4}}, "ceilings_on_the_rate": {"method": "A rough ceiling, as no path was searched: the equilibrium constant, times the rate at which the two products would rejoin if every collision of hard spheres 5 Å across did so, and at most kT/h. A barrier to rejoining, a change of spin or the need to line up makes the real rate lower, perhaps by powers of ten. It's the forward rate alone, in the high-pressure limit, so a small molecule at a reactor's pressure can be far slower, and a surface far faster. The rates aren't checked against measurements, and an error of 10 kJ/mol changes one 8-fold at 300 °C. The methods share their entropies, whose error can be tenfold too, and isn't in the spread.", "200 °C": {"log10_of_the_rate_per_s": {"ωB97M-V": -25.3, "PBE0-D3(BJ)": -25.3, "r²SCAN-D4": -27.7, "ωB97M(2)": -27.8, "CCSD(T)": -28.7}, "spread_across_methods_in_powers_of_ten": 3.4, "in_ωB97M-V": {"set_by": "the products' parting", "ΔH_kJ_per_mol": 403, "log10_of_the_prefactor_of_exp(−ΔH/RT)_per_s": 19.2}}, "300 °C": {"log10_of_the_rate_per_s": {"ωB97M-V": -17.4, "PBE0-D3(BJ)": -17.5, "r²SCAN-D4": -19.5, "ωB97M(2)": -19.5, "CCSD(T)": -20.2}, "spread_across_methods_in_powers_of_ten": 2.8, "in_ωB97M-V": {"set_by": "the products' parting", "ΔH_kJ_per_mol": 402, "log10_of_the_prefactor_of_exp(−ΔH/RT)_per_s": 19.2}}, "400 °C": {"log10_of_the_rate_per_s": {"ωB97M-V": -11.9, "PBE0-D3(BJ)": -11.9, "r²SCAN-D4": -13.7, "ωB97M(2)": -13.7, "CCSD(T)": -14.3}, "spread_across_methods_in_powers_of_ten": 2.4, "in_ωB97M-V": {"set_by": "the products' parting", "ΔH_kJ_per_mol": 401, "log10_of_the_prefactor_of_exp(−ΔH/RT)_per_s": 19.2}}}, "species": [{"species": "TiH(OMe)3", "name": "hydridotrimethoxotitanium", "formula": "C3H10O3Ti", "spin": "singlet", "starts_relaxed": {"by the learned potential": 32, "by DFT, until clearly higher": 1}, "in_PBE0-D3(BJ)": {"bonds_to_the_centre": [{"ligand": "H", "count": 1, "distances_Å": {"Ti–H": 1.7}, "bond_order": 0.84, "relaxed_force_constant_N_per_m": 171, "ligand's_intrinsic_charge_e": -0.31}, {"ligand": "OMe", "count": 3, "distances_Å": {"Ti–O": 1.771}, "bond_order": 1.03, "relaxed_force_constant_N_per_m": 388, "ligand's_intrinsic_charge_e": -0.34}], "angles_degrees": {"H–Ti–O": [105], "O–Ti–O": [114]}, "centre's_charge_e": {"intrinsic": 1.35, "Bader": 2.19}, "dipole_moment_D": 2.7, "highest_filled_level_eV": -7.74, "orbital_gap_eV": 7.01, "zero_point_energy_kJ_per_mol": 345.5, "entropy_at_298_K_J_per_mol_K": 454, "strongest_harmonic_infrared_bands_[cm⁻¹,km/mol]": [[696, 357], [1208, 1349], [1744, 318], [3015, 270], [3088, 175]], "atoms_Å": "Ti 0.000 0.000 0.000; H -0.875 -1.439 -0.230; C 0.208 0.537 3.047; O -0.182 0.360 1.725; H 0.088 1.584 3.340; H 1.255 0.252 3.191; H -0.414 -0.078 3.703; C -1.522 2.304 -1.411; O -0.788 1.175 -1.065; H -0.889 3.020 -1.943; H -2.351 2.022 -2.066; H -1.933 2.793 -0.522; C 2.817 -0.372 -1.242; O 1.656 -0.406 -0.479; H 2.678 0.231 -2.144; H 3.640 0.053 -0.660; H 3.095 -1.387 -1.541"}}, {"species": "TiH(OMe)2", "name": "hydridodimethoxotitanium", "formula": "C2H7O2Ti", "spin": "doublet", "⟨S²⟩_in_ωB97M-V": 0.753, "starts_relaxed": {"by the learned potential": 32, "by DFT, until clearly higher": 1}, "in_PBE0-D3(BJ)": {"bonds_to_the_centre": [{"ligand": "H", "count": 1, "distances_Å": {"Ti–H": 1.755}, "bond_order": 0.77, "relaxed_force_constant_N_per_m": 152, "ligand's_intrinsic_charge_e": -0.42}, {"ligand": "OMe", "count": 2, "distances_Å": {"Ti–O": 1.78}, "bond_order": 1.0, "relaxed_force_constant_N_per_m": 416, "ligand's_intrinsic_charge_e": -0.39}], "angles_degrees": {"H–Ti–O": [116], "O–Ti–O": [129]}, "centre's_charge_e": {"intrinsic": 1.19, "Bader": 1.82}, "centre's_intrinsic_spin_population": 1.09, "dipole_moment_D": 2.86, "highest_filled_level_eV": -5.7, "orbital_gap_eV": 4.27, "zero_point_energy_kJ_per_mol": 231.3, "entropy_at_298_K_J_per_mol_K": 395, "strongest_harmonic_infrared_bands_[cm⁻¹,km/mol]": [[681, 206], [1218, 805], [1245, 198], [1640, 395], [3015, 182]], "atoms_Å": "Ti 0.000 0.000 0.000; H -1.367 -1.015 0.422; C 1.380 -0.362 -2.820; O 0.710 -0.292 -1.606; H 1.555 -1.405 -3.097; H 0.787 0.109 -3.610; H 2.347 0.148 -2.762; C 0.929 2.234 2.035; O 0.455 1.220 1.214; H 1.208 1.832 3.013; H 0.157 2.995 2.183; H 1.809 2.714 1.594"}}, {"species": "OMe", "name": "methoxyl radical", "formula": "CH3O", "smiles": "C[O]", "spin": "doublet", "⟨S²⟩_in_ωB97M-V": 0.754}], "notes_on_the_results": {"doubts": ["ωB97M-V's reaction energy is 31 kJ/mol below CCSD(T)'s 451 (both electronic), so the main value is unsure."]}, "run_times": ["search over shapes, conformers and spins, with the learned potential OrbMol-v2, 3 runs (5 to 17 atoms): 16 to 100 s each on 4 vCPUs (AMD EPYC).", "PBE0-D3(BJ) relaxations and vibrations, in the DFT code (17 atoms): 99 s on 8 vCPUs (AMD EPYC).", "single points in four functionals, with PBE0's charges and bond orders, in the DFT code (17 atoms): 61 s on 8 vCPUs (AMD EPYC).", "PBE0-D3(BJ) relaxations and vibrations, in the DFT code, 2 runs (5 to 12 atoms): 26 to 337 s each on 4 vCPUs (AMD EPYC).", "single points in four functionals, with PBE0's charges and bond orders, in the DFT code, 2 runs (5 to 12 atoms): 17 to 252 s each on 4 vCPUs (AMD EPYC).", "CCSD(T) in a triple-zeta basis, and MP2 in a quadruple-zeta one, in the DFT code, 2 runs (12 to 17 atoms): 211 to 448 s each on 16 vCPUs (AMD EPYC).", "CCSD(T) in a triple-zeta basis, and MP2 in a quadruple-zeta one, in the DFT code (5 atoms): 16 s on 4 vCPUs (AMD EPYC).", "PBE0-D3(BJ) single points of the two unrelaxed fragments, in the DFT code (12 atoms): 14 s on 4 vCPUs (AMD EPYC)."]}